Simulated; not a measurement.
{"formula": "C6H9N3S3", "space_group": "P6_3/m", "property": "band gap", "method": {"name": "HSE06, without phonons or spin–orbit coupling, but for the values that name the coupling", "program": "dft", "known_error": ""}, "values": {"band_gap_eV": 4.0, "gap_type": "direct", "valence_top_at": "M", "conduction_bottom_at": "M", "least_direct_gap_eV": 4.0, "band_gap_with_spin_orbit_eV": 4.0}, "structure": {"cell": {"a": 8.728, "c": 6.669}, "sites": [["C", "6h", 0.0462, 0.1659, 0.25], ["C", "6h", 0.4786, 0.0817, 0.25], ["H", "6h", 0.464, 0.4188, 0.25], ["H", "12i", 0.1577, 0.6682, 0.6159], ["N", "6h", 0.1767, 0.1263, 0.25], ["S", "6h", 0.1217, 0.392, 0.25]], "relaxed_in": "r²SCAN+rVV10", "starting_structure": "a measured one from the Crystallography Open Database"}, "ground_state": {"method": "r²SCAN+rVV10", "program": "dft", "energy_above_hull_meV_per_atom": 180, "band_gap_eV": 3.2, "magnetic_order": "none"}, "notes_on_the_results": {"notes": ["Spin–orbit coupling doesn't change the gap in r²SCAN on this structure, and so is taken not to change HSE06's.", "The remaining notes are on the crystal's structure and ground state.", "Its volume ends 8% smaller than in the measured structure from which it began. The calculation leaves out thermal and zero-point expansion."]}, "run_times": {"this_property": ["HSE06 single point with band energies (42 atoms, 3×3×3 k-mesh, bands at 4 k-points): 25 s on 16 vCPUs (AMD EPYC).", "r²SCAN single point (42 atoms, 36 k-points): 9 s on 4 vCPUs (AMD EPYC).", "r²SCAN single point (42 atoms, 150 k-points): 8 s on 16 vCPUs (AMD EPYC).", "r²SCAN single point with band energies, 2 runs (42 atoms, 36 k-points): 8 s (bands at 23 k-points) and 12 s (bands at 48 k-points) on 16 vCPUs (AMD EPYC).", "r²SCAN+SOC single point with band energies (42 atoms, 36 k-points, with a search for the band edges over many further k-points): 17 s on 16 vCPUs (AMD EPYC).", "Together these used 19 vCPU-minutes.", "Of these, the runs added for a study of the band edges with spin–orbit coupling (methods run: r²SCAN, r²SCAN+SOC) used 13 vCPU-minutes.", "A calculation may also rest on runs that weren't added for it."]}}